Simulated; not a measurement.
{"formula": "Sn3TeSe2", "space_group": "P-3m1", "property": "relaxed structure and formation energy", "method": {"name": "r²SCAN+rVV10", "program": "our DFT code"}, "notes": ["A learned potential took the relaxation's first steps, and DFT finished it. No distortion of lower symmetry was looked for, except any that an order of spins or orbitals brings, so the crystal may be unstable against one.", "The values with spin–orbit coupling rest on a further run, with no atom moved. All the others leave it out. In our tests on six compounds, our DFT code and VASP differed by 0.01 eV per atom on average in the coupling's effect on the formation energy.", "The hull is built from a list of measured and predicted phases of these elements, in the same method. Most of those were relaxed by a learned potential and then loosely by DFT, which in a few left the potential's cell as it was.", "A label such as Sn1 counts that element's sites, in the structure's order.", "The formation energy is relative to grey Sn, trigonal Te and trigonal Se.", "Our list of phases has no other structure of this formula, so none was compared.", "Its two gaps alone don't show whether spin–orbit coupling has inverted the bands."], "caution": "Some of these results are doubtful; see the notes after them.", "structure": {"cell": {"a": 4.318, "c": 10.517}, "sites": [["Sn", "1a", 0, 0, 0], ["Sn", "2d", "1/3", "2/3", 0.3188], ["Te", "1b", 0, 0, 0.5], ["Se", "2d", "1/3", "2/3", 0.8403]], "relaxed_in": "r²SCAN+rVV10", "before_relaxation": {"source": "a calculated one from the Open Quantum Materials Database", "space_group": "P-3m1", "cell": {"a": 4.352, "c": 10.673}, "sites": [["Sn", "1a", 0, 0, 0], ["Sn", "2d", "1/3", "2/3", 0.3186], ["Te", "1b", 0, 0, 0.5], ["Se", "2d", "1/3", "2/3", 0.8402]]}}, "values": {"formation_energy_eV_per_atom": -0.38, "energy_above_hull_meV_per_atom": 34, "cohesive_energy_eV_per_atom": 3.43, "band_gap_eV": 0.0, "states_at_fermi_level_per_eV_per_atom": 0.009, "unenhanced_sommerfeld_coefficient_mJ_per_K2_per_mol_of_atoms": 0.02, "density_g_per_cm3": 6.28, "volume_Å3_per_atom": 28.3, "magnetic_order": "none", "formation_energy_with_spin_orbit_eV_per_atom": -0.368, "band_gap_with_spin_orbit_eV": 0.15, "dimensions_of_bonding": 3, "is_polar": false, "nearest_neighbours_Å": {"Sn–Se": 3.0, "Sn–Te": 3.14}, "neighbours": {"Sn1": "6 Se at 3.01 Å [SnSe₆ octahedron]", "Sn2": "3 Se at 3.00 Å and 3 Te at 3.14 Å [SnSe₃Te₃ octahedron]", "Te": "6 Sn at 3.14 Å", "Se": "6 Sn (3 at 3.00 and 3 at 3.01 Å)"}, "lowest_mixture_of_other_formulas": [{"formula": "SnSe", "space_group": "Pnma", "share_of_atoms": 0.667, "formation_energy_eV_per_atom": -0.478, "structure_is_from": "the Materials Project"}, {"formula": "SnTe", "space_group": "Fm-3m", "share_of_atoms": 0.333, "formation_energy_eV_per_atom": -0.283, "structure_is_from": "the Materials Project"}], "energy_above_that_mixture_meV_per_atom": 34}, "notes_on_the_results": {"notes": ["The states at the Fermi level are averaged over about 0.1 eV. The mesh of k-points doesn't resolve so few, so they and the Sommerfeld coefficient are only rough.", "Through its 6 Se, Sn1 shares edges with 12 Sn, and corners with 6 Sn (Sn–Se–Sn 180°). Through its 3 Te and 3 Se, Sn2 shares edges with 12 Sn, and corners with 6 Sn (Sn–Se/Te–Sn 180°).", "The relaxed crystal is itself among the listed phases, one from OQMD.", "No moments survive from a start with parallel spins.", "Any gap is under 0.05 eV, as the valence and conduction bands touch or nearly do.", "Its bands, in r²SCAN+rVV10, touch or overlap only slightly, and that functional can close a real gap."], "on_the_method": {"known_error": "On compounds with a large volume per atom in our tests, it missed measured formation enthalpies by 0.06 eV per atom and volumes by 1.7% on average. Its competing phases and elements may have used any of our builds. Put on one zero, their energies agreed within 0.13 meV per atom in nine of ten, but about one magnetic run in fifty ended in another state."}}, "run_times": {"relaxation_and_ground_state": ["The learned potential PET-MAD, first guess at the structure, which DFT may not use (6 atoms): 10 s on 4 vCPUs (AMD EPYC).", "Our DFT code, r²SCAN+rVV10 single point, 2 runs (6 atoms): 7 s (243 k-points) and 8 s (81 k-points, spin-polarised) on 4 vCPUs (AMD EPYC).", "Our DFT code, r²SCAN+rVV10 relaxation (6 atoms, 144 k-points, 5 steps): 10 s on 4 vCPUs (AMD EPYC).", "Our DFT code, r²SCAN+rVV10 single point with band energies, 4 runs (6 atoms, 144 k-points): from 9 s (bands at 38 k-points) to 15 s (bands at 103 k-points) on 4 vCPUs (AMD EPYC), summing to 47 s.", "Our DFT code, r²SCAN+rVV10 single point with band energies (6 atoms, 144 k-points, bands at 452 k-points): 11 s on 16 vCPUs (AMD EPYC).", "Our DFT code, r²SCAN+rVV10 single point with density of states (6 atoms, 144 k-points, 1,152-point k-mesh for the density of states): 13 s on 4 vCPUs (AMD EPYC).", "Our DFT code, r²SCAN+rVV10+SOC single point with density of states (6 atoms, 144 k-points, 1,152-point k-mesh for the density of states): 13 s on 16 vCPUs (AMD EPYC).", "Our DFT code, r²SCAN+rVV10+SOC single point with band energies, 2 runs (6 atoms, 144 k-points): 5 s (bands at 8 k-points) and 18 s (with a search for the band edges over many further k-points) on 16 vCPUs (AMD EPYC).", "Together these used 19 vCPU-minutes."]}}